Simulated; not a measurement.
{"formula": "Ba3Bi2", "space_group": "P-3m1", "property": "refractive index and optical absorption", "method": {"name": "r²SCAN+rVV10 by independent particles, moved to HSE06's gap, without excitons, local fields, phonons or spin–orbit coupling", "program": "dft", "known_error": "In our tests on 54 crystals with direct gaps over 1.2 eV, it missed the refractive index measured below the gap by 3% on average, while Abbe numbers were about a quarter too high, and absorption near the edge was often only half the measured."}, "notes": ["If p, d or f levels of Bi form a band edge, spin–orbit coupling mixes them, which can brighten a weak or forbidden transition, though not one that parity forbids, and can shrink the spread between polarisations.", "The onsets share the error of HSE06's gap. In our tests on 56 compounds of Tl, Pb or Bi, HSE06 without spin–orbit coupling missed the measured gap by 0.5 eV on average, and was usually too wide.", "The remaining notes are on the crystal's structure and ground state.", "The ground state's two gaps alone don't show whether spin–orbit coupling has inverted the bands.", "Without spin–orbit coupling, the gap in r²SCAN+rVV10 of a compound of Pb, Bi or Po can be far wider than the real one, as it is in PbTe and Bi₂Te₃.", "With spin–orbit coupling a gap in r²SCAN+rVV10 is usually too narrow, unless the bands are inverted, so it needn't be nearer the real one than the gap without."], "caution": "Some of these results are doubtful; see the notes after them.", "structure": {"cell": {"a": 5.972, "c": 7.439}, "sites": [["Ba", "1a", 0, 0, 0], ["Ba", "2d", "1/3", "2/3", 0.304], ["Bi", "2d", "1/3", "2/3", 0.7883]], "relaxed_in": "r²SCAN+rVV10", "starting_structure": "a calculated one from the Alexandria database"}, "values": {"refractive_index_at_long_wavelengths": 3.22, "electronic_permittivity": 10.3, "refractive_index_at_589_nm": 3.58, "refractive_index_at_589_nm_by_polarisation": {"across c": 3.73, "along c": 3.26}, "birefringence_at_long_wavelengths": 0.07, "birefringence_at_589_nm": 0.47, "abbe_number": null, "onset_of_direct_absorption_at_1_per_μm_eV": 0.89, "onset_above_band_gap_eV": 0.3, "onset_of_direct_absorption_at_10_per_μm_eV": 1.35, "direct_absorption_at_589_nm_per_μm": 23, "efficiency_of_an_ideal_solar_cell_0.5_μm_thick_by_direct_absorption_percent": 14.9}, "ground_state": {"method": "r²SCAN+rVV10", "program": "dft", "energy_above_hull_meV_per_atom": 21, "magnetic_order": "none"}, "notes_on_the_results": {"notes": ["Every transition is moved up by 0.06 eV, which makes the least direct gap 0.81 eV, as in HSE06. The band gap in HSE06 is 0.59 eV, and without phonons nothing is absorbed between the two.", "The transition across r²SCAN+rVV10's least direct gap, at K, is weak: its Kane energy 2|p|²/m is 0.49 eV, as a mean over polarisations (0.00 across c and 1.5 along c). The first transition at that point whose mean Kane energy is 1 eV or more lies 2.02 eV higher.", "Some polarisation reaches 1 per μm at 0.82 eV, and at 0.98 eV all of them do, a spread of 0.16 eV. By axis, it is first reached at 0.98 eV across c and 0.82 eV along c.", "Up to 8 eV, the mean ε₂, smoothed by 0.1 eV, has peaks of 13 at 2.6 eV and 11 at 3.7 eV.", "Light of 589 nm lies above the direct gap, so the index there is the real part of a complex one, which we haven't tested and which can change fast with the wavelength. The mean index rises by 0.1132 from 656 to 486 nm, for an Abbe number of 22.9, which doesn't count, since the crystal absorbs at or near those wavelengths.", "Sunlight (AM1.5G) offers 63.0 mA/cm² above the band gap of 0.59 eV, of which a film 500 nm thick on a mirror, with no reflection at its front, absorbs 51.6 by direct transitions. With only the radiative loss of a perfect absorber with that gap, a film's efficiency would be 14.9%.", "Spin–orbit coupling, which is left out, narrows the least direct gap by 0.20 eV, and may move the onsets by as much. A solar cell's efficiency could be far from this one.", "Spin–orbit coupling may invert these bands, which would make this spectrum's edge false.", "The remaining notes are on the crystal's structure and ground state.", "The crystal's relaxation began in space group C2/m with 15 atoms in the primitive cell, and ended within 0.03 Å of the higher symmetry of space group P-3m1.", "The crystal lies 21 meV per atom above another structure of this formula, one built by analogy with a form of Ba₃P₂, in space group I-42d."]}, "run_times": {"this_property": ["HSE06 single point with band energies (5 atoms, 100 k-points, bands at 1 k-point): 18 s on 16 vCPUs (AMD EPYC).", "r²SCAN+rVV10 single point with independent-particle optics (5 atoms, 144 k-points, 84 bands, k·p interpolation between the k-points): 28 s on 4 vCPUs (Intel Xeon).", "r²SCAN+rVV10 single point with independent-particle optics (5 atoms, 144 k-points, 1 k-point for the optics, 26 empty bands): 21 s on 4 vCPUs (Intel Xeon).", "Together these used 8.1 vCPU-minutes."]}}